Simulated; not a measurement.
{"material": "amorphous Al₅₄Si₄₆ oxynitride with 36% N", "family": "silicate, aluminate and oxynitride glasses", "design": {"Al": 54, "Mg": 0, "Sr": 0, "La": 0, "Y": 0, "Sc": 0, "Ta": 0, "Ti": 0, "nitrogen": 36}, "nominal_atomic_percent": {"Al": 21.9, "Si": 18.65, "O": 38.05, "N": 21.4}, "method": "A learned potential (a NEP fitted to r²SCAN) cooled 16 melts of about 402 atoms from 3768 K at 7 K/ps in LAMMPS. Anions were kept from pairing in the melts, and any percentage of N in the name is of the anions. The densities and neighbours are the potential's, at 300 K, over the 16 that stayed amorphous. The mean coordination counts the anions around a cation, which lie within 2.4 Å of Al and 2.1 Å of Si, or 0.1 Å more for nitrogen. The neighbours are counted in the same way. The rest are means over small cells, which the potential quenched faster. r²SCAN in the DFT code relaxed the atoms without spin, in a cell whose volume the potential had set, and HSE06 was run on the result. A gap lies between a cell's highest filled and lowest empty levels at Γ, so tail and defect states count. The formation energy is from the elements' crystals and O₂ and N₂ molecules, with no correction. The quench is many orders of magnitude faster than any real melt's, and the glass has no hydrogen or pores, so a deposited film may be denser or lighter. This composition may crystallise, unmix or lose nitrogen when it is really melted.", "check_against_measurements": {"summary": "This method's density was compared with 56 measurements on bulk silicate, aluminate and oxynitride glasses, of which 23 were new after the potential's last refit. It was 4% low on average and 11% low at worst, in the only glass with Ta, and a change between two glasses was off by 3.7% (root mean square). Only one glass had Ti, and every one with nitrogen also had Mg, Sr, Sc, Y or La. The number density is the same quantity over the known mean mass, so it has the same errors. No deposited film was compared, and nor was any gap, formation energy or coordination number.", "properties": {"density": {"bar": "met", "least_change_taken_as_resolved": "8%"}, "number density": {"bar": "met", "least_change_taken_as_resolved": "8%"}}}, "density_g_per_cm3": {"mean": 2.831, "standard_error": 0.008}, "atoms_per_nm3": {"mean": 84.257, "standard_error": 0.229}, "mean_coordination": {"mean": 4.146, "standard_error": 0.007}, "formation_energy_ev_per_atom": {"mean": -2.268, "standard_error": 0.009}, "r2scan_gap_ev": {"mean": 3.373, "standard_error": 0.155}, "hse06_gap_ev": {"mean": 4.291, "standard_error": 0.164}, "each_glass_density_g_per_cm3": [2.83, 2.812, 2.838, 2.805, 2.824, 2.827, 2.849, 2.819, 2.794, 2.857, 2.884, 2.85, 2.849, 2.754, 2.866, 2.831], "neighbours": {"Al": {"O": {"number": 2.808, "distance_angstrom": 1.833}, "N": {"number": 1.458, "distance_angstrom": 1.903}}, "Si": {"O": {"number": 1.969, "distance_angstrom": 1.656}, "N": {"number": 2.035, "distance_angstrom": 1.728}}}, "small_cells": {"asked": 6, "relaxed": 6, "with_hse06": 6, "whose_relaxation_ended_early": 0, "with_crystalline_order": 0}, "run_times": ["a learned potential's quench at 7 K/ps in LAMMPS, 4 melts to a run, 4 runs (402 atoms): 4,252 to 4,402 s each on 4 vCPUs (AMD EPYC).", "a learned potential's quench of 6 small cells in LAMMPS (79 atoms): 249 s on 4 vCPUs (AMD EPYC).", "r²SCAN relaxation, 6 runs (79 to 81 atoms): 17 to 72 s each on 16 vCPUs (AMD EPYC, Intel Xeon).", "r²SCAN single point, 6 runs (79 to 81 atoms): 5 to 10 s each on 16 vCPUs (AMD EPYC).", "HSE06 single point, 6 runs (79 to 81 atoms): 10 to 32 s each on 16 vCPUs (AMD EPYC, Intel Xeon)."]}